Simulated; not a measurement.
{"formula": "Gd2(CN2)NI", "space_group": "Cmmm", "property": "effective masses", "method": {"name": "r²SCAN without spin–orbit coupling or phonons, as the bare bands' conductivity masses, averaged over each edge's carriers at 300 K", "program": "The DFT code and BoltzTraP2 26.3.1", "known_error": "We have no test on magnets, whose masses depend strongly on the functional."}, "notes": ["A carrier's mass is the harmonic mean over directions.", "The distance to the next band is the least at one k-point, among the states within 0.1 eV of the edge.", "The moments are held in their order, which a real crystal may have lost at 300 K. Another order, even of nearly the same energy, can halve or double a heavy mass.", "The remaining notes are on the crystal's structure and ground state.", "The gap in r²SCAN is typically 20 to 30% too narrow, by our tests.", "r²SCAN can choose the wrong magnetic order, or give one to a crystal that really has none."], "values": {"electron_mass_mₑ": 0.85, "electron_masses_by_direction_mₑ": {"along b": 0.63, "along c": 0.78, "along a": 1.5}, "electron_density_of_states_mass_mₑ": 0.84, "effective_density_of_conduction_states_at_300_K_per_cm3": 1.9e+19, "distance_to_the_next_conduction_band_of_its_spin_eV": 0.37, "hole_mass_mₑ": 1.5, "hole_masses_by_direction_mₑ": {"along c": 0.69, "along b": 3.6, "along a": 4.0}, "hole_density_of_states_mass_mₑ": 1.9, "effective_density_of_valence_states_at_300_K_per_cm3": 6.3e+19, "distance_to_the_next_valence_band_of_its_spin_eV": 0.43}, "structure": {"cell": {"a": 9.448, "b": 13.491, "c": 3.846}, "sites": [["Gd", "4g", 0.2258, 0, 0], ["Gd", "4j", 0, 0.3691, 0.5], ["C", "4e", 0.25, 0.25, 0], ["N", "4h", 0.3491, 0, 0.5], ["N", "8p", 0.1723, 0.3232, 0], ["I", "4j", 0, 0.1305, 0.5]], "relaxed_in": "r²SCAN", "starting_structure": "a calculated one, made by putting other elements into a structure from the Materials Project or the Crystallography Open Database and relaxing it with the learned potential PET-OMat"}, "ground_state": {"method": "r²SCAN", "program": "dft", "energy_above_hull_meV_per_atom": 0, "magnetic_order": "antiferromagnetic"}, "notes_on_the_results": {"notes": ["The magnetic cell is twice as large as the crystal's primitive cell. That folds the bands, so the next band can be the same one, brought from another wavevector."]}, "run_times": {"this_property": ["r²SCAN single point with band energies, 5 runs (28 atoms, 75 k-points, spin-polarised): from 78 s (bands at 30 k-points) to 11 min (bands at 320 k-points) on 16 vCPUs, summing to 22 min.", "BoltzTraP2, band interpolation and Boltzmann transport (28 atoms, 6 bands, 384 irreducible k-points): 4 s on 4 vCPUs (Intel Xeon).", "Together these used 5.9 vCPU-hours."]}}